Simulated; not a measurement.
{"formula": "UCrB4", "space_group": "Pbam", "property": "vacancy", "of": {"defect": "U vacancy", "charge": 0}, "method": {"name": "r²SCAN supercell, relaxed in a fixed cell", "program": "dft", "known_error": "In 25 pure metals the vacancy's energy was 0.3 eV from the measured one on average and up to 1.1 eV off; no alloy or metallic compound was checked, and of magnetic compounds only two oxides, whose O vacancies were 0.3 and 0.9 eV too high."}, "notes": ["It is in an antiferromagnetic supercell of 96 atoms that repeats every 9.1 Å.", "In the compound the chemical potential of U is at most its element's, and wherever it is lower, the vacancy costs less by as much.", "The values leave out spin–orbit coupling.", "The remaining notes are on the crystal's structure and ground state.", "A partly filled 5f shell has several states in r²SCAN, and a calculation can end in one that is up to 0.1 eV per atom above the lowest, with another gap and another ranking of the magnetic orders. In our tests, r²SCAN's volumes for metals with moments on uranium ran from 4% too small to 7% too large.", "DFT can miss strong correlation in the 5f bands of uranium, so the real states at the Fermi level may be quite different.", "r²SCAN can give a metal moments that are too large, or that the real one lacks, and can choose the wrong order."], "caution": "Some of these results are doubtful; see the notes after them.", "values": {"formation_energy_with_its_atom_put_in_its_element_eV": 4.33, "the_same_with_no_atom_moved_eV": 4.48, "element_as": "α-U (space group Cmcm)", "change_of_net_moment_muB": 0.6}, "structure": {"cell": {"a": 5.927, "b": 11.476, "c": 3.461}, "sites": [["U", "4g", 0.1262, 0.1506, 0], ["Cr", "4g", 0.1312, 0.4118, 0], ["B", "4h", 0.0277, 0.6915, 0.5], ["B", "4h", 0.1146, 0.5458, 0.5], ["B", "4h", 0.1355, 0.9665, 0.5], ["B", "4h", 0.2156, 0.8128, 0.5]], "relaxed_in": "r²SCAN", "starting_structure": "a calculated one from the Materials Project"}, "ground_state": {"method": "r²SCAN", "program": "dft", "energy_above_hull_meV_per_atom": 0, "magnetic_order": "antiferromagnetic"}, "notes_on_the_results": {"notes": ["Relaxing moves the nearest atoms: 14 B by 0.02 Å inwards on average; 4 Cr by under 0.01 Å.", "A learned potential (PET-OMat) gave DFT its first guess, and found no other low minimum by pushing the atoms around this vacancy.", "The supercell may have ended in another state of the 5f electrons than the perfect crystal, which would shift this energy.", "The remaining notes are on the crystal's structure and ground state.", "The ground state's moments on uranium are the spins alone, without the orbital moments that spin–orbit coupling brings. The real moments on uranium, and their order, may be quite different, and in many such metals they vanish.", "Spin–orbit coupling takes the ground state's density of states at the Fermi level from 0.42 to 0.52 per eV per atom."]}, "run_times": {"this_property": ["The learned potential PET-OMat, relaxations of a supercell with a vacancy (95 atoms, 1 defect position): 37 s on 16 vCPUs (AMD EPYC).", "r²SCAN relaxation in a fixed cell, 2 runs (16 k-points, spin-polarised, 4 steps): 1.7 min (96 atoms) and 2.1 min (95 atoms) on 16 vCPUs (AMD EPYC).", "r²SCAN single point, 4 runs (spin-polarised): from 12 s (24 atoms, 64 k-points) to 14 min (95 atoms, 150 k-points) on 16 vCPUs (AMD EPYC), summing to 16 min.", "Together these used 5.5 vCPU-hours.", "Its runs, timed or not, include those on the perfect crystal, but not any shared ones behind its element's energy."]}}